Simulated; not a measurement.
{"formula": "Ba3Ga2Sb4", "space_group": "C2/m", "property": "plasma frequency and Fermi velocity", "method": {"name": "r²SCAN+rVV10", "program": "The DFT code and BoltzTraP2 26.3.1", "known_error": "In our tests on 28 metals, its plasma frequencies missed the measured ones by 13% in the median and were mostly too high, most of all in the magnets Fe and FeSn, at 1.7 and 2.6 times the measured."}, "notes": ["BoltzTraP2 interpolated the bands from 516 irreducible k-points. The sums over the Fermi surface are at 300 K, without spin–orbit coupling. The plasma frequency is Drude's, unscreened. All electrons are taken to have one mean free path λ, which isn't calculated. Correlations that make electrons heavier are left out."], "caution": "Some of these results are doubtful; see the notes after them.", "structure": {"cell": {"a": 17.307, "b": 4.67, "c": 8.13, "beta": 109.77}, "sites": [["Ba", "2a", 0, 0, 0], ["Ba", "4i", 0.1347, 0, 0.5574], ["Ga", "4i", 0.333, 0, 0.0226], ["Sb", "4i", 0.2137, 0, 0.1832], ["Sb", "4i", 0.4773, 0, 0.2921]], "relaxed_in": "r²SCAN+rVV10", "starting_structure": "a calculated one from the Open Quantum Materials Database"}, "values": {"plasma_frequency_eV": 1.25, "rms_fermi_velocity_1e5_m_per_s": 3.77, "resistivity_times_mean_free_path_1e-16_ohm_m2": 128, "lowest_plasma_frequency_eV": 0.86, "highest_plasma_frequency_eV": 1.6, "resistivity_times_mean_free_path_along_best_axis_1e-16_ohm_m2": 81.9, "resistivity_times_mean_free_path_along_worst_axis_1e-16_ohm_m2": 235}, "ground_state": {"method": "r²SCAN+rVV10", "program": "dft", "energy_above_hull_meV_per_atom": 51, "magnetic_order": "none"}, "notes_on_the_results": {"notes": ["The plasma frequency is 1.60 eV along b, 1.18 at 15° from the normal to the ab plane and 0.86 at 15° from a, with a root mean square of 1.25. On their own k-mesh, these sums have 0.14 states per eV and atom at the Fermi level.", "The resistivity times λ is 81.9 × 10⁻¹⁶ Ω m² along b, 144 at 13° from the normal to the ab plane and 235 at 13° from a, with a harmonic mean of 128.", "In this method it has few carriers, whose number rests on a slight overlap of the bands, so these figures are only rough."]}, "run_times": {"this_property": ["r²SCAN+rVV10 single point with band energies, 5 runs (9 atoms, 160 k-points): from 11 s (bands at 72 k-points) to 22 s (bands at 516 k-points) on 16 vCPUs (AMD EPYC), summing to 84 s.", "BoltzTraP2, band interpolation and Boltzmann transport, 3 runs (9 atoms, 4 bands): from 2 s (72 irreducible k-points) to 3 s (516 irreducible k-points) on 4 vCPUs (Intel Xeon), summing to 7 s.", "Together these used 23 vCPU-minutes."]}}